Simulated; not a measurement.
{"formula": "KLa2OsO6", "space_group": "P2_1/c", "property": "refractive index and optical absorption", "method": {"name": "r²SCAN by independent particles, moved to HSE06's gap, without excitons, local fields, phonons or spin–orbit coupling", "program": "dft", "known_error": "We have no test on magnets, and in our tests on 54 other crystals with direct gaps over 1.2 eV, it missed the refractive index measured below the gap by 3% on average."}, "notes": ["In a magnet one shift for all transitions is crude, and those within an ion's own shell, which colour many such crystals, are missing. If p, d or f levels of Os form a band edge, spin–orbit coupling mixes them, which can brighten a weak or forbidden transition, though not one that parity forbids. r²SCAN misplaces the f levels of La, so the transitions from or to them are unreliable.", "Spin–orbit coupling, which is left out, may change the gap and this spectrum.", "The onsets share the error of HSE06's gap. In our one test on a magnet of a 4d or 5d metal HSE06's gap was about 2 eV wider than the measured one, and in 44 magnetic insulators of 3d metals it missed by 0.7 eV on average.", "The remaining notes are on the crystal's structure and ground state.", "With spin–orbit coupling a gap in r²SCAN is usually too narrow, so it needn't be nearer the real one than the gap without.", "The magnetic orders were compared without spin–orbit coupling, which is strong on Os, and can change which is lowest.", "r²SCAN can choose the wrong magnetic order, or give one to a crystal that really has none."], "caution": "The crystal's structure or ground state is in some doubt; see the notes after the results.", "values": {"refractive_index_at_long_wavelengths": 2.1, "electronic_permittivity": 4.4, "refractive_index_at_589_nm": 2.17, "refractive_index_at_589_nm_by_polarisation": {"at 4° from c": 2.12, "along b": 2.18, "nearly perpendicular to the bc plane": 2.22}, "birefringence_at_long_wavelengths": 0.073, "birefringence_at_589_nm": 0.097, "abbe_number": 16, "onset_of_direct_absorption_at_1_per_μm_eV": 2.93, "onset_above_band_gap_eV": 0.12, "onset_of_direct_absorption_at_10_per_μm_eV": 3.09, "direct_absorption_at_589_nm_per_μm": 0, "efficiency_of_an_ideal_solar_cell_0.5_μm_thick_by_direct_absorption_percent": 4.0}, "structure": {"cell": {"a": 5.711, "b": 6.254, "c": 10.01, "beta": 123.04}, "sites": [["K", "2a", 0, 0, 0], ["La", "4e", 0.2163, 0.0536, 0.7341], ["Os", "2d", 0.5, 0, 0.5], ["O", "4e", 0.1704, 0.153, 0.4632], ["O", "4e", 0.2562, 0.7458, 0.3981], ["O", "4e", 0.4259, 0.0951, 0.2919]], "relaxed_in": "r²SCAN", "starting_structure": "a guess, made by putting other elements into a known structure and scaling its cell"}, "ground_state": {"method": "r²SCAN", "program": "dft", "energy_above_hull_meV_per_atom": 39, "magnetic_order": "antiferromagnetic"}, "notes_on_the_results": {"notes": ["Every transition is moved up by 1.25 eV, which makes the least direct gap 2.80 eV, as in HSE06. That is also its band gap.", "The transition across r²SCAN's least direct gap is forbidden or nearly so: its Kane energy 2|p|²/m is under 0.01 eV. The first transition at that point whose mean Kane energy is 1 eV or more lies 2.08 eV higher.", "The polarisations' onsets lie close together: their spread, from where one reaches 1 per μm to where all do, is 0.03 eV.", "Up to 10 eV, the mean ε₂, smoothed by 0.1 eV, has peaks of 1.3 at 3.1 eV, 6.5 at 5.2 eV and 5.7 at 9.1 eV.", "Sunlight (AM1.5G) offers 3.1 mA/cm² above the band gap of 2.80 eV, of which a film 500 nm thick on a mirror, with no reflection at its front, absorbs 1.7. With only the radiative loss of a perfect absorber with that gap, a film's efficiency would be 4.0%.", "The remaining notes are on the crystal's structure and ground state.", "The crystal's relaxation moved far from the starting structure.", "The ground state's band edges weren't searched for again with spin–orbit coupling, so its gap with that may be too wide.", "Without a U, the gap in r²SCAN of a compound with moments on an open d shell can be several times too narrow."]}, "run_times": {"this_property": ["HSE06 single point with band energies (40 atoms, 12 k-points, bands at 6 k-points, spin-polarised): 85 s on 32 vCPUs (Intel Xeon).", "r²SCAN single point with independent-particle optics (40 atoms, 72 k-points, 36-point k-mesh for the optics, 407 bands, k·p interpolation between the k-points, spin-polarised): 6.8 min on 16 vCPUs (Intel Xeon).", "r²SCAN single point with independent-particle optics (40 atoms, 72 k-points, 1 k-point for the optics, 174 empty bands, spin-polarised): 3.8 min on 16 vCPUs (Intel Xeon).", "Together these used 3.6 vCPU-hours."]}}